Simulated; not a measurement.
{"formula": "ZrTi2Te4", "space_group": "C2/m", "property": "electric field gradients and quadrupole couplings", "method": {"name": "r²SCAN+rVV10", "program": "dft", "known_error": "In our tests on 74 crystals, none a known magnet or with a U, 83 quadrupole couplings lay typically 10% from the measured ones, but small ones can be far off, and in four salts with nearly degenerate d orbitals Fe's Mössbauer splittings were mostly 1.6 to 3 times too large."}, "notes": ["The gradients are for atoms at rest. Vzz is the tensor's principal value of largest size. A coupling is the size of eQVzz/h, for the isotope's tabulated quadrupole moment Q (Stone, IAEA, INDC(NDS)-0833, 2021). A site's number counts its element's sites in the structure's order.", "Spin–orbit coupling is left out, which can move the gradients at and beside Te. In our tests it moved some heavy elements' by next to nothing, and Bi's in Bi₂Se₃ by over half.", "The gradients are those of the magnetic state, whose order, uneven filling of the orbitals or slight distortion can give a site a gradient or an asymmetry that the structure's symmetry forbids. Where it makes a site's atoms differ, the largest is given. An NQR line leaves out the hyperfine field of that order, which would split it.", "The remaining notes are on the crystal's structure and ground state.", "r²SCAN+rVV10 can give a metal moments that are too large, or that the real one lacks, and can choose the wrong order."], "caution": "Some of these results are doubtful; see the notes after them.", "structure": {"cell": {"a": 14.716, "b": 3.922, "c": 7.135, "beta": 119}, "sites": [["Zr", "2a", 0, 0, 0], ["Ti", "4i", 0.2458, 0, 0.2934], ["Te", "4i", 0.1136, 0, 0.4624], ["Te", "4i", 0.3611, 0, 0.0367]], "relaxed_in": "r²SCAN+rVV10", "starting_structure": "a calculated one from the Alexandria database"}, "values": {"sites": {"Zr": {"Vzz_1e21_V_per_m2": -8.4, "asymmetry": 0.77, "isotope": "91Zr", "quadrupole_coupling_size_MHz": 35.8, "highest_NQR_line_MHz": 9.83}, "Ti": {"Vzz_1e21_V_per_m2": -2.77, "asymmetry": 0.52, "Vzz_axis": "at 54° to its shortest bond (to Te)", "isotope": "49Ti", "quadrupole_coupling_size_MHz": 16.5, "highest_NQR_line_MHz": 3.44}, "Te1": {"Vzz_1e21_V_per_m2": 2.07, "asymmetry": 0.94}, "Te2": {"Vzz_1e21_V_per_m2": -3.86, "asymmetry": 0.44}}}, "ground_state": {"method": "r²SCAN+rVV10", "program": "dft", "energy_above_hull_meV_per_atom": 21, "magnetic_order": "ferromagnetic"}, "notes_on_the_results": {"notes": ["At Zr, Te1 and Te2, a coarser mesh of k-points may change the gradient by up to a quarter, or by 0.04 × 10²¹ V/m² where it is small.", "Where the asymmetry is near 1, Vzz's sign and axis say little."]}, "run_times": {"this_property": ["r²SCAN+rVV10 single point with electric field gradients, 2 runs (7 atoms, spin-polarised): 73 s (1,080 k-points) and 2.1 min (2,304 k-points) on 16 vCPUs (AMD EPYC)."]}}